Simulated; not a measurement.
{"formula": "Ba5BiSbO2", "space_group": "P4/mmm", "property": "refractive index and optical absorption", "method": {"name": "r²SCAN+rVV10 by independent particles, moved to HSE06's gap, without excitons, local fields, phonons or spin–orbit coupling", "program": "dft", "known_error": "In our tests on 54 crystals with direct gaps over 1.2 eV, it missed the refractive index measured below the gap by 3% on average, while Abbe numbers were about a quarter too high, and absorption near the edge was often only half the measured."}, "notes": ["If p, d or f levels of Bi and Sb form a band edge, spin–orbit coupling mixes them, which can brighten a weak or forbidden transition, though not one that parity forbids, and can shrink the spread between polarisations.", "The onsets share the error of HSE06's gap. In our tests on 56 compounds of Tl, Pb or Bi, HSE06 without spin–orbit coupling missed the measured gap by 0.5 eV on average, and was usually too wide.", "The remaining notes are on the crystal's structure and ground state.", "The ground state's two gaps alone don't show whether spin–orbit coupling has inverted the bands.", "Without spin–orbit coupling, the gap in r²SCAN+rVV10 of a compound of Pb, Bi or Po can be far wider than the real one, as it is in PbTe and Bi₂Te₃.", "With spin–orbit coupling a gap in r²SCAN+rVV10 is usually too narrow, unless the bands are inverted, so it needn't be nearer the real one than the gap without."], "caution": "Some of these results are doubtful; see the notes after them.", "structure": {"cell": {"a": 5.344, "c": 10.566}, "sites": [["Ba", "1a", 0, 0, 0], ["Ba", "4i", 0, 0.5, 0.2788], ["Bi", "1d", 0.5, 0.5, 0.5], ["Sb", "1c", 0.5, 0.5, 0], ["O", "2g", 0, 0, 0.2408]], "relaxed_in": "r²SCAN+rVV10", "starting_structure": "a calculated one from the Alexandria database"}, "values": {"refractive_index_at_long_wavelengths": 2.79, "electronic_permittivity": 7.79, "refractive_index_at_589_nm": 3.0, "refractive_index_at_589_nm_by_polarisation": {"across c": 2.97, "along c": 3.06}, "birefringence_at_long_wavelengths": 0.209, "birefringence_at_589_nm": 0.084, "abbe_number": null, "onset_of_direct_absorption_at_1_per_μm_eV": 1.05, "onset_above_band_gap_eV": 0.23, "onset_of_direct_absorption_at_10_per_μm_eV": 1.92, "direct_absorption_at_589_nm_per_μm": 12, "efficiency_of_an_ideal_solar_cell_0.5_μm_thick_by_direct_absorption_percent": 22.9}, "ground_state": {"method": "r²SCAN+rVV10", "program": "dft", "energy_above_hull_meV_per_atom": 54, "magnetic_order": "none"}, "notes_on_the_results": {"notes": ["Every transition is moved up by 0.25 eV, which makes the least direct gap 0.82 eV, as in HSE06. That is also its band gap.", "The transition across r²SCAN+rVV10's least direct gap, at Γ, is weak: its Kane energy 2|p|²/m is 0.39 eV, as a mean over polarisations (0.59 across c and 0.00 along c). That is summed over the 2 transitions within about 0.03 eV of the lowest. The first transition at that point whose mean Kane energy is 1 eV or more lies 0.22 eV higher.", "Some polarisation reaches 1 per μm at 1.04 eV, and at 1.18 eV all of them do, a spread of 0.15 eV. By axis, it is first reached at 1.18 eV across c and 1.04 eV along c.", "Up to 8 eV, the mean ε₂, smoothed, has peaks of 10 at 3.4 eV, 9.2 at 4.2 eV and 5.2 at 5.9 eV.", "Light of 589 nm lies above the direct gap, so the index there is the real part of a complex one, which we haven't tested and which can change fast with the wavelength. The mean index rises by 0.1410 from 656 to 486 nm, for an Abbe number of 14.2, which doesn't count, since the crystal absorbs at or near those wavelengths.", "Sunlight (AM1.5G) offers 53.5 mA/cm² above the band gap of 0.82 eV, of which a film 500 nm thick on a mirror, with no reflection at its front, absorbs 47.0. With only the radiative loss of a perfect absorber with that gap, a film's efficiency would be 22.9%.", "Spin–orbit coupling, which is left out, narrows the least direct gap by 0.30 eV, and may move the onsets by as much. A solar cell's efficiency could be far from this one.", "Spin–orbit coupling may invert these bands, which would make this spectrum's edge false."]}, "run_times": {"this_property": ["HSE06 single point with band energies (9 atoms, 75 k-points, bands at 5 k-points): 21 s on 16 vCPUs (AMD EPYC).", "r²SCAN+rVV10 single point with independent-particle optics, 2 runs (9 atoms, 100 k-points): 23 s (1 k-point for the optics, 41 empty bands) and 11 min (78 empty bands) on 4 vCPUs (AMD EPYC).", "Together these used 50 vCPU-minutes."]}}